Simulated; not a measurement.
{"step": "Ta(N(CH3)2)2(NH2)* → Ta(HN(CH3)2)(N(CH3)2)(NH)*", "face": "ε-TaN(10-11)", "about": "Part of a network of reactions for the thermal atomic layer deposition of TaN on itself. The slab was cut from the crystal at rev-vdW-DF2's lattice (a = 5.210, c = 2.913 Å), and is 9.2 Å thick, with its lowest 58% of atoms held and N outermost. In rev-vdW-DF2 it had the lowest surface energy of 12 endings with the film's own formula, of 4 low-index faces that aren't polar, each in its smallest cell. In rev-vdW-DF2's tests of this slab with Cl, CO and an adatom, a finer k-mesh than the energies' moved an energy of adsorption by up to 0.02 eV (0.7%), a wider cell (where the site was the same) by 0.006 eV (0.3%), and more held layers by 0.03 eV (1.1%), where the percentages are of those energies' mean size. Vibrations are taken on a rigid slab, so by the reduced mass the stretch of a bond to one of its N, other than H's, can be a quarter or more too low. The film is taken to be this form of the crystal, though it may grow in another, or be amorphous.", "method": "Plane-wave PAW DFT in our DFT code. rev-vdW-DF2 made the structures and vibrations, from starts that learned potentials proposed, and r²SCAN+rVV10, optB88-vdW and RPBE are single points on those structures. optB88-vdW is close kin to rev-vdW-DF2, so their agreement shows little, and RPBE has no dispersion, so it binds large fragments too weakly. A star marks what is adsorbed. Each fragment is alone in its cell on a clean face, where a film that grows is crowded and rough. Energies are electronic, with no zero-point energy unless they say so. The slab is Ta48N48, with its lowest 56 atoms held, in a cell of 1.12 nm² by 27.5 Å, with a dipole correction. Its k-mesh is 2×2 shifted for structures and 3×3 shifted for energies, which are extrapolated from a Gaussian smearing of 0.2 eV. Each energy had a search for lower electronic states. rev-vdW-DF2's also tested for a magnet, and the other methods have spin only where it found one. Wavenumbers are with the slab held still, so by the reduced mass the stretch of a bond to one of its atoms is too low, by up to about half where that atom is much the lighter. Reactants and products are each at their lowest found, and apart, from runs that aren't among those timed here. Atoms count as bonded within 1.22 times the sum of their covalent radii plus 0.1 Å, and hollows of different stacking aren't told apart.", "search": "The learned potential PET-MAD began 18 scans and 40 guesses with the bonds half made, and refined the lowest, which it also tried at 24 other places. Another learned potential climbed from 32 copies of the lowest tops. DFT tried 2 of the lowest paths, and a lower one may exist. Moves between sites and conformers are taken to be faster than the step. One calculator jumped between all these structures, which is the likely cause of any warning on its trajectory's energy.", "known_errors": ["Against 15 barriers of small molecules on Ru, Rh, Ir and NiAl, derived from measurements (three are those of functionals that match molecular beams, one of them RPBE), the mean absolute error was 0.41 eV (46% of the mean size) in rev-vdW-DF2, 0.50 (55%) in r²SCAN+rVV10, 0.35 (39%) in optB88-vdW and 0.16 (18%) in RPBE. On average rev-vdW-DF2 put the 7 from the gas 0.56 eV (77%) too low, the 5 splittings on the surface 0.29 eV (31%) too low and the 3 recombinations 0.28 eV (22%) too high. In rev-vdW-DF2, 29 differences between them of over 0.2 eV (0.87 on average) were 58% off, and 86% had the right sign. So rev-vdW-DF2 missed our pass mark (0.2 eV and 25%, with differences under 50% off and 85% right in sign). RPBE met it. Trends between faces are barely tested. No measured case had a halogen, a precursor or a large ligand, or was on Mo or a silicide.", "In all 26 whole reactions that were checked against tabulated enthalpies (of metal halides, carbonyls and RuO₄), all four methods put the way from the gaseous precursor to the film too far uphill, by a mean 1.6 to 1.9 eV a molecule (47% to 57% of the mean size). Their spread doesn't show this error, and how it's shared among the steps is unknown.", "A random 162 steps were searched again on PET-MAD alone, about three times as hard and from another seed. In rev-vdW-DF2 its top was over 0.1 eV lower (about 14% of a typical barrier) in 24, and that much higher in 11. Only 10 of the lower ones were converged saddles that lead to the products, and those were at most 0.5 eV lower.", "As a test of the program alone, VASP made r²SCAN+rVV10 single points on the same structures for 1099 steps of smaller fragments without spin. Its barriers differed from our DFT code's by a mean 0.004 eV (0.6% of their mean size), and by at most 0.03."], "outcome": "The top is a saddle that was converged on DFT's forces, with a negative curvature along its mode. DFT relaxations from its two sides gave the structures before and after it. Those could stop at 0.05 eV/Å, so either may be a shelf and no true minimum.", "top_above_the_reactants_eV": {"rev-vdW-DF2": 1.04, "r²SCAN+rVV10": 1.16, "optB88-vdW": 1.17, "RPBE": 1.24, "range": "0.20 eV, 17% of their mean size (0.13 eV without RPBE)"}, "reaction_energy_eV": {"rev-vdW-DF2": -0.17, "r²SCAN+rVV10": -0.21, "optB88-vdW": -0.14, "RPBE": 0.13, "range": "0.34 eV, 209% of their mean size (0.07 eV without RPBE)", "signs": "differ, but only by RPBE's"}, "rates": {"about": "By transition-state theory, at kT/h over the highest in free energy of the top and the two sides, with no tunnelling, diffusion or count of equivalent paths. Where two fragments meet, a constant is per site, and is to be multiplied by both coverages. The adsorbate's atoms vibrate harmonically on a rigid slab, with imaginary modes and those under 50 cm⁻¹ raised to that, which understates the entropy of what is loosely bound.", "°C": [200, 300, 400], "forward": {"rev-vdW-DF2_zero_point_change_to_the_top_eV": -0.13, "rev-vdW-DF2_prefactor_over_the_top_at_300_°C_per_s": "4.4e+12", "log10_rate_constant_per_s": {"rev-vdW-DF2": [3.0, 4.7, 5.9], "r²SCAN+rVV10": [1.7, 3.7, 5.0], "optB88-vdW": [1.6, 3.6, 4.9], "RPBE": [0.9, 3.0, 4.4], "range": [2.1, 1.7, 1.5], "range_without_RPBE": [1.4, 1.1, 1.0]}}, "backward": {"rev-vdW-DF2_zero_point_change_to_the_top_eV": -0.16, "rev-vdW-DF2_prefactor_over_the_top_at_300_°C_per_s": "9.1e+12", "log10_rate_constant_per_s": {"rev-vdW-DF2": [1.8, 3.8, 5.2], "r²SCAN+rVV10": [0.1, 2.4, 4.0], "optB88-vdW": [0.6, 2.8, 4.4], "RPBE": [2.8, 4.6, 5.9], "range": [2.7, 2.2, 1.9], "range_without_RPBE": [1.7, 1.4, 1.2]}}}, "in_rev-vdW-DF2": {"apart": {"Ta(N(CH3)2)2(NH2)*": "Ta to 1 N and 4 Ta; N to 1 Ta (×2)", "Ta(HN(CH3)2)(N(CH3)2)(NH)*": "Ta to 1 N and 4 Ta; N to 1 Ta; N to 2 Ta"}, "along_the_path": {"before": {"eV_against_the_top_on_the_structures_mesh": -0.8, "parting_N20–H21_Å": 1.03, "forming_N15–H21_Å": 2.82, "bonded": "Ta to 2 N and 3 Ta; N to 1 Ta; N to 2 Ta"}, "top": {"eV_against_the_top_on_the_structures_mesh": 0.0, "parting_N20–H21_Å": 1.26, "forming_N15–H21_Å": 1.38, "bonded": "Ta to 2 N and 4 Ta; N to 1 Ta; N to 2 Ta"}, "after": {"eV_against_the_top_on_the_structures_mesh": -0.8, "parting_N20–H21_Å": 2.82, "forming_N15–H21_Å": 1.03, "bonded": "Ta to 2 N and 4 Ta; N to 1 Ta; N to 2 Ta"}}, "at_the_top": {"bonds_to_the_slab_Å": {"Ta1–N(s)": [2.03, 2.04], "Ta1–Ta(s)": [2.84, 2.94, 3.15, 3.39], "N6–Ta(s)": [2.23], "N20–Ta(s)": [2.16, 2.28]}, "own_bonds_Å": {"Ta1–N6": 2.17, "C2–N6": 1.48, "N6–C7": 1.48, "Ta1–N15": 2.17, "C11–N15": 1.46, "N15–C16": 1.46, "Ta1–N20": 2.44, "Ta1–H21": 2.17, "N20–H21": 1.26}, "bader_charge_e": 0.05, "bader_charges_e": {"Ta1": 1.83, "C2": 0.29, "N6": -1.2, "C7": 0.3, "C11": 0.34, "N15": -1.16, "C16": 0.31, "N20": -1.41}, "work_function_eV": {"clean": 4.28, "with_it": 3.28}, "d_band_centre_of_the_bonded_atoms_when_clean_eV": 0.92, "largest_move_of_a_slab_atom_Å": 0.21, "wavenumbers_cm-1": "1181i 41 62 72 94 98 130 143 157 178 188 219 236 250 253 257 282 296 308 350 408 433 468 496 591 724 850 895 915 1003 1042 1066 1069 1090 1117 1120 1133 1195 1224 1373 1392 1400 1412 1418 1420 1425 1429 1435 1444 1448 1460 1488 1507 2859 2864 2876 2901 2912 2918 2923 2928 2963 2998 3003 3024 3065", "structure_Å": "Ta1 0.00 0.00 1.04; C2 2.50 1.13 2.51; H3 2.15 1.03 3.56; H4 2.11 2.06 2.08; H5 3.60 1.19 2.50; N6 2.06 -0.05 1.72; C7 2.55 -1.25 2.43; H8 2.17 -1.27 3.47; H9 3.66 -1.25 2.47; H10 2.24 -2.16 1.90; C11 -0.49 2.18 3.53; H12 -1.41 2.51 4.07; H13 -0.23 2.94 2.79; H14 0.32 2.11 4.28; N15 -0.73 0.91 2.86; C16 -1.16 -0.15 3.78; H17 -1.31 -1.10 3.23; H18 -2.11 0.10 4.27; H19 -0.40 -0.34 4.57; N20 -2.12 1.15 0.69; H21 -1.62 1.19 1.85; H22 -2.90 0.48 0.86; Ta(s) -1.64 0.12 -1.28; Ta(s) 0.36 2.78 -0.87; Ta(s) 0.36 -2.49 -0.85; N(s) 0.43 0.72 -0.83; Ta(s) 2.53 0.05 -0.46; N(s) -1.15 -1.44 0.20; Ta(s) -2.85 2.79 -0.51"}}, "run_times": ["a search for a fragment's poses with the learned potential PET-MAD (118 atoms): 1,163 s on 16 vCPUs (Intel Xeon).", "a search for a step's saddles with the learned potential PET-MAD (118 atoms): 1,783 s on 16 vCPUs (AMD EPYC).", "rev-vdW-DF2 search for a saddle and its ends in our DFT code, with the learned potential PET-MAD choosing the steps (118 atoms): 1,558 s on 16 vCPUs (AMD EPYC).", "rev-vdW-DF2 relaxation of a slab in our DFT code (96 atoms): 72 s on 16 vCPUs (AMD EPYC).", "rev-vdW-DF2 single point on a slab in our DFT code, with a search for lower electronic states, 3 runs (96 to 118 atoms): 88 to 674 s each on 16 vCPUs (AMD EPYC, Intel Xeon).", "r²SCAN+rVV10 single point on a slab in our DFT code, with a search for lower electronic states, 2 runs (96 to 118 atoms): 280 to 331 s each on 16 vCPUs (AMD EPYC).", "optB88-vdW single point on a slab in our DFT code, with a search for lower electronic states, 2 runs (96 to 118 atoms): 105 to 127 s each on 16 vCPUs (AMD EPYC, Intel Xeon).", "RPBE single point on a slab in our DFT code, with a search for lower electronic states, 2 runs (96 to 118 atoms): 80 to 103 s each on 16 vCPUs (AMD EPYC, Intel Xeon).", "searches for saddles and their ends with a learned potential, and not DFT (118 atoms): 23 s on one shared H100.", "rev-vdW-DF2 force constants of an adsorbate by finite differences in our DFT code, 4 runs (118 atoms): 849 to 1,505 s each on 16 vCPUs (AMD EPYC, Intel Xeon)."]}